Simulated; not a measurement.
{"formula": "CsBr", "space_group": "Pm-3m", "property": "the band gap in LAK, TASK, mTASK or HLE17, semilocal stand-ins for a hybrid", "method": {"name": "a meta-GGA made for gaps, starting from the crystal as relaxed in r²SCAN+rVV10", "program": "VASP 6.6.1", "settings": {"functional": "LAK"}, "run_in": "LAK", "in_general": "Each meta-GGA is self-consistent on the ground state's structure and magnetic order, without spin–orbit coupling. In our tests against measured gaps, mean errors for s–p semiconductors and wide-gap insulators were: TASK +0.1 and −0.5 eV, mTASK +0.4 and +0.5, LAK −0.2 and −2.4, HLE17 −0.3 and −1.7, and r²SCAN −0.6 and −2.5. All were low for oxides with empty d shells, and TASK averaged −0.7 in oxides and fluorides. VASP gives the levels, and our own scripts find the band edges. Any check in GPAW calls Libxc through a wrapper of our own for LAK and HLE17, and makes some of its PAW files afresh."}, "structure": {"cell": {"a": 4.261}, "sites": [["Cs", "1a", 0, 0, 0], ["Br", "1b", 0.5, 0.5, 0.5]], "relaxed_in": "r²SCAN+rVV10", "starting_structure": "a measured one from the Crystallography Open Database"}, "values": {"band_gap_in_LAK_in_eV": 5.35, "excess_of_the_least_direct_gap_over_the_band_gap_in_LAK_in_eV": 0}, "notes_on_the_results": {"notes": ["Band gap in LAK, by VASP, on the structure that r²SCAN+rVV10 gave: 5.35 eV, direct, at Γ.", "Band gap in r²SCAN+rVV10 itself, by our DFT code in the ground state: 5.29 eV, direct, at Γ."]}, "run_times": {"this_calculation": ["VASP, LAK ground state and band-edge search (2 atoms, 108 k-points): 39 s on 16 vCPUs (AMD EPYC)."]}}